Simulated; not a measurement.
{"formula": "YInSn2Br8", "space_group": "P2/m", "property": "Mössbauer parameters", "of": {"nucleus": "119Sn"}, "method": {"name": "r²SCAN+rVV10", "program": "dft", "known_error": "In our tests its isomer shifts missed 27 measured ones by 0.12 mm/s on average, and its splittings were typically a quarter off, and too large for tin(II)."}, "notes": ["The parameters are for atoms at rest. Velocities are for the γ ray of 23.87 keV. The splitting has the sign of eQVzz, for the excited level's tabulated quadrupole moment Q of −132 mb (Stone, IAEA, INDC(NDS)-0833, 2021).", "The isomer shift is against CaSnO₃ or SnO₂, from the density at the nucleus by a straight line that is fitted to the measured shifts of 27 sites. How well it ranks similar crystals hasn't been tested.", "Spin–orbit coupling is left out, which can move the gradients at and beside In and Sn. In our tests it moved some heavy elements' by next to nothing, and Bi's in Bi₂Se₃ by over half.", "The remaining notes are on the crystal's structure and ground state.", "The gap of a halide in r²SCAN+rVV10 is typically 25 to 35% too narrow, by our tests."], "structure": {"cell": {"a": 6.69, "b": 8.881, "c": 7.076, "beta": 91.15}, "sites": [["Y", "1a", 0, 0, 0], ["In", "1b", 0, 0.5, 0], ["Sn", "2l", 0.5, 0.2516, 0.5], ["Br", "2m", 0.226, 0, 0.6695], ["Br", "2n", 0.2628, 0.5, 0.6288], ["Br", "4o", 0.2541, 0.2227, 0.147]], "relaxed_in": "r²SCAN+rVV10", "starting_structure": "a calculated one from the Alexandria database"}, "values": {"sites": {"Sn": {"isomer_shift_mm_per_s": 4.19, "quadrupole_splitting_mm_per_s": 0.35, "Vzz_1e21_V_per_m2": -4.14, "asymmetry": 0.3, "Vzz_axis": "along b"}}}, "ground_state": {"method": "r²SCAN+rVV10", "program": "dft", "energy_above_hull_meV_per_atom": 66, "magnetic_order": "none"}, "notes_on_the_results": {"notes": ["By Löwdin's projections, Sn's valence shell holds 1.95 s and 1.40 p electrons, of which the p orbital along the axis of Vzz holds 0.50 electrons, and the two across it 0.45 each on average. These counts move charge from anions to cations, so they compare only between sites with like neighbours, and to about 0.03 electron. In our tests an imbalance of under 0.2 electron followed the gradient poorly. In a few test crystals an s electron was worth about +3.6 mm/s of shift, and a p electron −0.4."]}, "run_times": {"this_property": ["r²SCAN+rVV10 single point with electric field gradients (12 atoms, 96 k-points): 6 s on 16 vCPUs (AMD EPYC).", "r²SCAN+rVV10 single point (12 atoms, 96 k-points): 11 s on 16 vCPUs (Intel Xeon).", "Together these used 4.5 vCPU-minutes."]}}